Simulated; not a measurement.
{"formula": "PbTc(PO4)2", "space_group": "C2/m", "property": "magnetic ordering temperature, exchange couplings and magnons", "method": {"name": "r²SCAN fit to collinear orders' energies, with a classical Monte Carlo", "program": "The DFT code and UppASD 6.0.2", "known_error": "On insulators in our tests, it came within a quarter of the measured ordering temperature for 8 of 17, and was mostly too high."}, "notes": ["These values belong to the calculated collinear order, which may well not be the real one, and another order would have others.", "The couplings are from the energies of collinear orders, with the relaxed crystal held. 10 runs were made, in cells of up to 24 atoms. The k-meshes have 30 to 45 points.", "They are fitted to E = −Σ J e·e over pairs of unit vectors, so a positive J favours parallel spins. There are 5 couplings, out to 9.1 Å, which take in those of longer bonds. The fit has no separate term for 3 bonds within that reach, the shortest at 8.11 Å, so their couplings are either missing or taken in by others. They have as many terms as there are energies, so nothing tests the fit.", "The model leaves out anisotropy, which can hold a collinear order against a small gain.", "The Curie–Weiss temperature is much rougher than an ordering temperature, and can have the wrong sign where couplings compete.", "A coupling's neighbours are the number of such pairs that an atom of its first site has, on average.", "With the same couplings, quantum spins S would have mean-field and Curie–Weiss temperatures (S + 1)/S times as large as these classical ones.", "The values leave out spin–orbit coupling.", "The remaining notes are on the crystal's structure and ground state.", "r²SCAN can choose the wrong magnetic order, or give one to a crystal that really has none."], "caution": "The crystal's structure or ground state is in some doubt; see the notes after the results.", "values": {"neel_temperature_K": null, "mean_field_temperature_K": 68, "curie_weiss_temperature_K": -77, "model_keeps_the_order": false, "magnon_bandwidth_meV": null, "mean_spins_with_what_they_induce_μB": {"Tc": 3.0}, "chief_couplings": [{"pair": "Tc–Tc", "distance_Å": 4.83, "neighbours": 4, "spins": "half opposed", "J_meV": -0.5}, {"pair": "Tc–Tc", "distance_Å": 5.24, "neighbours": 2, "spins": "opposed", "J_meV": -7.34}, {"pair": "Tc–Tc", "distance_Å": 7.5, "neighbours": 2, "spins": "opposed", "J_meV": -1.51}, {"pair": "Tc–Tc", "distance_Å": 8.73, "neighbours": 4, "spins": "half opposed", "J_meV": 0.0}, {"pair": "Tc–Tc", "distance_Å": 9.15, "neighbours": 4, "spins": "parallel", "J_meV": -0.05}]}, "structure": {"cell": {"a": 8.107, "b": 5.237, "c": 7.5, "beta": 93.1}, "sites": [["Pb", "2a", 0, 0, 0], ["Tc", "2c", 0, 0, 0.5], ["P", "4i", 0.3664, 0, 0.7152], ["O", "4i", 0.239, 0, 0.5575], ["O", "4i", 0.303, 0, 0.9005], ["O", "8j", 0.0223, 0.2591, 0.3046]], "relaxed_in": "r²SCAN", "starting_structure": "a calculated one from the Open Quantum Materials Database"}, "ground_state": {"method": "r²SCAN", "program": "dft", "energy_above_hull_meV_per_atom": 0, "magnetic_order": "antiferromagnetic"}, "notes_on_the_results": {"notes": ["All of one atom's couplings add up to: Tc +17.5 meV. In such a sum each counts as positive where it favours this order. In the model, parallel spins lie 19 meV per spin above this order, with the structure held.", "Cooling periodic samples in UppASD finds nothing that counts as another order, but minimising the model's energy in our own scripts finds a coplanar state, such as a spiral, 0.02 meV per spin below this order. That gain is 0.2% of that state's energy. In that state the Tc–Tc pairs at 4.83 Å that are parallel in this order have a mean cosine of −0.03, and the Tc–Tc pairs at 4.83 Å that are opposed in this order have a mean cosine of −0.03.", "In a classical Monte Carlo (UppASD) a sample that wasn't shaped for the lower state orders at 20 K, against 68 K in mean field. Since that state isn't the collinear order that was calculated, only the mean-field figure, which is nearly the same for both, is given as a value. In one direction the order has next to no stiffness, so the Monte Carlo's figure depends much on the shape of the sample that was simulated, and isn't given as a value.", "The remaining notes are on the crystal's structure and ground state.", "Without a U, the gap in r²SCAN of a compound with moments on an open d shell can be several times too narrow."]}, "run_times": {"this_property": ["r²SCAN single point, 6 runs (24 atoms, spin-polarised): from 5 s (32 k-points) to 20 s (45 k-points) on 16 vCPUs, summing to 77 s.", "r²SCAN single point, 4 runs (24 atoms, spin-polarised): from 16 s (30 k-points) to 21 s (32 k-points) on 4 vCPUs (Intel Xeon), summing to 77 s.", "UppASD, classical Heisenberg Monte Carlo temperature scan with the model's ground state and spin waves (2 spins and 16 couplings per cell, supercells of some thousands of spins): 28 s on 16 vCPUs (AMD EPYC).", "Together these used 33 vCPU-minutes."]}}